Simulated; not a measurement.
{"formula": "AmCl5", "space_group": "P-1", "property": "orbital make-up of the electronic states", "method": {"name": "r²SCAN+rVV10, with Löwdin's projections of the states", "program": "our DFT code", "known_error": "In our tests on 61 crystals, our DFT code and VASP agreed within 0.05 eV on a centre and 1 point on a share nine times in ten, but another choice of orbitals often changes a share by 10 to 60% of itself, and typically moves a centre by 0.1 eV, or by 0.3 for an early metal's d and 0.7 for a metal's p."}, "notes": ["Our DFT code projects the states on free atoms' orbitals, made orthogonal by Löwdin's method, and our own script averages over energy, so counts and shares are approximate.", "A shell's centre is the mean energy of the middle 80% of its filled states, over all its element's atoms, and its marks are the means around their 10% and 90% points. Its count includes its share of the bonds, so a formally empty shell has one too.", "Energies are from the valence-band top, and states are counted down to −12 eV, or −17 for Am 6d and Cl 3p. A shell may have gaps between its marks, so its centre is a mean and needn't be a level. Weight in a distant band can pull a mark far out, and the centre too.", "In reality the 5f states of Am are much changed by spin–orbit coupling and by correlation, which are left out, so their figures are only a rough guide.", "The shares of the highest filled and the lowest empty state are means over any states that are degenerate with them. Those within 0.3 eV can differ, since a flatter band nearby can outweigh that state.", "The rest of the states lies in shells that aren't named, such as most elements' outer s, or in no orbital, as between the atoms. Most metals' empty p shells aren't projected on, so their neighbours' counts and shares take in part of that weight.", "The d shell of Am is wide enough to take in part of the neighbours' states, so its weight in the filled states can be too high.", "The remaining notes are on the crystal's structure and ground state.", "Nearly all the compounds of Am from which the hull is built are copies of like elements' compounds, so a missing competing phase is likelier than usual.", "A partly filled 5f shell has several states in r²SCAN, and a calculation can end in one that is up to 0.1 eV per atom above the lowest, with another gap and another ranking of the magnetic orders. In our tests against measurement, r²SCAN bound trivalent americium too weakly, by about 0.8 eV for each Am atom, and tetravalent by 0.4. So it can make americium divalent where it really isn't.", "r²SCAN puts the filled 5f levels of americium too high and the empty ones too low, so the real gap may be much wider than r²SCAN's, as it was by 1.5 to 2 eV in our tests of three dioxides.", "The ground state's two gaps alone don't show whether spin–orbit coupling has inverted the bands.", "With spin–orbit coupling a gap in r²SCAN+rVV10 is usually too narrow, unless the bands are inverted, so it needn't be nearer the real one than the gap without.", "r²SCAN+rVV10 can choose the wrong magnetic order, or give one to a crystal that really has none."], "caution": "The crystal's structure or ground state is in some doubt; see the notes after the results.", "values": {"filled_shells": {"Am 6d": {"electrons_per_atom": 1.7, "centre_eV": null, "lower_mark_eV": null, "upper_mark_eV": -2.2}, "Am 5f": {"electrons_per_atom": 6.3, "centre_eV": -0.87, "lower_mark_eV": -2.1, "upper_mark_eV": -0.3}, "Cl 3p": {"electrons_per_atom": 5.2, "centre_eV": -2.85, "lower_mark_eV": -5.2, "upper_mark_eV": -1.3}}, "shares_within_0.3_eV_of_the_valence_band_top_percent": {"Am 5f": 78, "Cl 3p": 20, "Am 6d": 1, "the rest": 1}, "shares_within_0.3_eV_of_the_conduction_band_bottom_percent": {"Am 5f": 83, "Cl 3p": 15, "the rest": 2}, "shares_of_the_highest_filled_state_percent": {"Am 5f": 70, "Cl 3p": 28, "the rest": 1}, "shares_of_the_lowest_empty_state_percent": {"Am 5f": 88, "Cl 3p": 10, "the rest": 2}, "other_spins_edge_below_the_valence_band_top_eV": 0.91, "other_spins_edge_above_the_conduction_band_bottom_eV": 1.78, "top_and_bottom_have_opposite_spins": false}, "structure": {"cell": {"a": 4.405, "b": 5.453, "c": 6.872, "alpha": 103.03, "beta": 87.44, "gamma": 94.54}, "sites": [["Am", "1a", 0, 0, 0], ["Cl", "1c", 0, 0.5, 0], ["Cl", "2i", 0.1384, 0.3569, 0.4449], ["Cl", "2i", 0.5127, 1.0338, 0.7622]], "relaxed_in": "r²SCAN+rVV10", "starting_structure": "a guess, made by putting other elements into another crystal's structure, with its cell estimated from like compounds, by learned potentials and a fit to DFT's volumes"}, "ground_state": {"method": "r²SCAN+rVV10", "program": "our DFT code", "energy_above_hull_meV_per_atom": 70, "magnetic_order": "ferromagnetic", "kind_of_order_is_decided_in_this_method": false}, "notes_on_the_results": {"notes": ["Part of Am 6d lies far down, among the s bands, which pull its lower mark down to −14.9 eV, and can pull its centre too, which comes out at −5.89 eV, so neither is given as a value.", "The remaining notes are on the crystal's structure and ground state.", "The crystal's relaxation moved far from the starting structure.", "The crystal's strongest bonds, judged by their lengths, formed layers before its relaxation, and now form a three-dimensional network.", "The ground state's moments on americium are the spins alone, without the orbital moments that spin–orbit coupling brings. The real moments on americium, and their order, may be quite different, or they may vanish.", "The magnetic order is undecided, since the lowest states are too close to rank with confidence.", "The gap depends on the order: in r²SCAN+rVV10 and on the same k-points, another state, with opposed spins and no net moment, has a gap that is 0.08 eV wider."]}, "run_times": {"this_property": ["Our DFT code, r²SCAN+rVV10 single point with density of states (6 atoms, 210 k-points, 1,287-point k-mesh for the density of states, spin-polarised): 70 s on 16 vCPUs (Intel Xeon)."]}}